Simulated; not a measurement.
{"formula": "CuF3", "space_group": "Im-3", "property": "relaxed structure and formation energy", "method": {"name": "r²SCAN", "program": "dft", "known_error": "On oxides and halides in our tests, it missed measured formation enthalpies by 0.07 eV per atom and volumes by 1% on average. Its competing phases and elements may have used one too. Put on one zero, their energies agreed within 0.13 meV per atom in nine of ten, but about one magnetic run in fifty ended in another state."}, "notes": ["The hull is built from a list of measured and predicted phases of these elements, in the same method. Most of those were relaxed by a learned potential and then loosely by DFT, which in a few left the potential's cell as it was.", "In our tests the cohesive energies of 22 transition metals missed by 0.4 eV per atom on average, and a compound carries its elements' errors in proportion.", "The formation energy is relative to fcc Cu and F₂ molecules.", "Its gap is called direct or indirect in the zone of the magnetic cell, which is twice as large as the crystal's primitive cell and folds its bands.", "r²SCAN can choose the wrong magnetic order, or give one to a crystal that really has none."], "caution": "Some of these results are doubtful; see the notes after them.", "values": {"formation_energy_eV_per_atom": -1.65, "energy_above_hull_meV_per_atom": 12, "cohesive_energy_eV_per_atom": 3.28, "band_gap_eV": 1.8, "gap_is_direct": false, "least_direct_gap_eV": 1.82, "density_g_per_cm3": 4.29, "volume_Å3_per_atom": 11.67, "magnetic_order": "antiferromagnetic", "kind_of_order_is_decided_in_this_method": true, "net_moment_μB_per_formula_unit": 0.0, "dimensions_of_bonding": 3, "is_polar": false, "nearest_neighbours_Å": {"Cu–F": 1.87}, "neighbours": {"Cu": "6 F at 1.87 Å [CuF₆ octahedron]", "F": "2 Cu at 1.87 Å (148° apart)"}, "shortest_distances_of_other_pairs_Å": {"Cu–Cu": 3.6}, "lowest_mixture_of_other_formulas": [{"formula": "Cu2F5", "space_group": "P-1", "share_of_atoms": 0.875, "formation_energy_eV_per_atom": -1.718, "structure_is_by_analogy": true}, {"formula": "F2", "space_group": "C2/c", "share_of_atoms": 0.125, "formation_energy_eV_per_atom": -0.048, "structure_is_from": "the Materials Project"}], "energy_above_that_mixture_meV_per_atom": -141}, "structure": {"cell": {"a": 7.2}, "sites": [["Cu", "8c", 0.25, 0.25, 0.25], ["F", "24g", 0, 0.1943, 0.297]], "relaxed_in": "r²SCAN", "before_relaxation": {"source": "a calculated one from the Open Quantum Materials Database", "space_group": "Im-3", "cell": {"a": 7.082}, "sites": [["Cu", "8c", 0.25, 0.25, 0.25], ["F", "24g", 0, 0.1843, 0.3052]]}}, "notes_on_the_results": {"notes": ["DFT reaches this structure both by itself and after a learned potential has taken the relaxation's first steps. No distortion of lower symmetry was looked for, except any that an order of spins or orbitals brings, so the crystal may be unstable against one.", "Through its 6 F, Cu shares corners with 6 Cu (Cu–F–Cu 148°).", "The crystal lies 12 meV per atom above another structure of this formula, one from our own calculations in space group R-3c. That structure has a formation energy of −1.662 eV per atom and 11.1 Å³ per atom, and is listed with 8 atoms in its primitive cell. On its own mesh of k-points, that structure's gap is 1.9 eV in r²SCAN (a full calculation may find another magnetic order, and a gap that differs by about 1 eV).", "Without a U, the gap in r²SCAN of a compound with moments on an open d shell can be several times too narrow."]}, "run_times": {"relaxation_and_ground_state": ["The learned potential PET-MAD, first guess at the structure, which DFT may not use (16 atoms): 10 s on 4 vCPUs (Intel Xeon).", "r²SCAN single point, 9 runs: from 6 s (16 atoms, 5×5×5 k-mesh, light settings) to 15 s (16 atoms, 6×6×6 k-mesh, spin-polarised) on 4 vCPUs (AMD EPYC), summing to 99 s.", "r²SCAN single point, 3 runs (spin-polarised): from 9 s (16 atoms, 5×5×5 k-mesh, light settings) to 11 s (32 atoms, 54 k-points, light settings) on 16 vCPUs (AMD EPYC), summing to 30 s.", "r²SCAN relaxation, 2 runs (spin-polarised): 12 s (32 atoms, 32 k-points, 6 steps) and 19 s (16 atoms, 6×6×6 k-mesh, 9 steps) on 16 vCPUs (AMD EPYC).", "r²SCAN relaxation (16 atoms, 4×4×4 k-mesh, spin-polarised, 5 steps): 12 s on 4 vCPUs (AMD EPYC).", "r²SCAN single point with band energies, 2 runs (32 atoms, 5×5×5 k-mesh, spin-polarised): 13 s (bands at 9 k-points) and 17 s (bands at 17 k-points) on 16 vCPUs (AMD EPYC).", "Together these used 32 vCPU-minutes."]}}